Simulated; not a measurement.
{"series": "the Ga vacancy in a stack of Al₀.₂₅Ga₀.₇₅As on GaAs(001), by its depth at interface 1, the (001) interface of GaAs under Al₀.₂₅Ga₀.₇₅As", "what_changes": "its depth, and with it the local bonds and strain, and the potential of any built-in field, which in a glass is an accident of this small cell", "about": "These values are gathered from the members' own records, and the series may have further members that aren't given here. A pair of members is compared in the methods that have both. The methods disagree on it if two put it in opposite orders, each by more than any stated margin, and it's otherwise too close to tell if one is within that margin. Signs are counted likewise. A percentage is null where the mean size is within the margin. Agreement between methods doesn't show that they're right.", "quantities": [{"quantity": "the level +1/0, in eV over the valence edge of GaAs"}, {"quantity": "the level +1/−1, in eV over the valence edge of GaAs"}, {"quantity": "the level +1/−2, in eV over the valence edge of GaAs"}, {"quantity": "the level 0/−1, in eV over the valence edge of GaAs"}, {"quantity": "the level −1/−2, in eV over the valence edge of GaAs"}, {"quantity": "the level −2/−3, in eV over the valence edge of GaAs"}, {"quantity": "the formation energy of charge +1, in eV, with atoms exchanged with their elements and the Fermi level at the valence edge of GaAs"}, {"quantity": "the formation energy of charge 0, in eV, with atoms exchanged with their elements", "methods_and_checks": ["Plane-wave PAW DFT, with waves that fade out about a cutoff of 510 eV and end at 561, the one k-point (¼, ¼, ¼) and 0.01 eV of Gaussian smearing. The meta-GGA r²SCAN and the screened hybrid HSE06 each relaxed all the atoms, at a fixed lattice. Each cell is a periodic stack of 200 to 350 atoms or so, and a charge's images are corrected for in a model of layered dielectrics. Each charge has the lowest form that a search found near that site with the charge kept at the defect. Where a level lies outside the stack's gap, one of its charges is only metastable, and may lie several eV over a form that gives its carrier to the bands. A layer's band edges are calculated apart, in the same functional on a k-mesh, and lined up by the potential at its inner atoms. They are the bulk material's, and lack a thin layer's confinement, though a monolayer's are those of the lone sheet. A crystal's have r²SCAN's shift from spin–orbit coupling, which nothing else has, and a glass's lie in the tails of its bands. Against 10 measured levels of dangling bonds at Si and SiC under SiO₂, HSE06 was 0.58 eV off on average (28% of the gap). That failed our check, as it did no better between like cases than predicting no change. On Si its +1/0 levels were on average 0.31 eV too low (28%), and its 0/−1 levels 0.13 eV too high (12%). On SiC those of a C adatom over a second-layer C, which may not be the measured centre, were 2.01 eV too high (62%). Against 46 measured levels of main-group defects in bulk crystals, placed in the middle of such stacks' channels, HSE06 gave a value for 43, and was 0.13 eV off on average (7% of the gap). That missed our marks, but beat predicting no change between like cases. Against 24 measured levels of transition metals placed likewise, HSE06 was 0.18 eV off on average (13% of the gap). That passed our check. Against 7 measured valence offsets of heterojunctions, HSE06 was 0.12 eV off on average (23% of their size). That missed our marks, but beat predicting no change between like cases. HSE06's isotropic hyperfine couplings were a median of 22% from 9 measured ones. That missed our marks, but beat predicting no change between like cases."], "members": [{"member": "7.8 Å into the GaAs from interface 1, the (001) interface of GaAs under Al₀.₂₅Ga₀.₇₅As (at Ga61, which was bonded to four As)", "note": "In HSE06's charge +1 and 0 a neighbouring As has moved into the vacant site and left its own, which makes another defect. So a level between such a charge and another joins two different defects. A cell of twice the area moves HSE06's energy of charge +1 by +0.18 eV, 0 by +0.20 eV and −1 by +0.15 eV, so the values aren't converged to better than that.", "HSE06": 4.22, "HISS": 4.91, "r²SCAN": 4.19}, {"member": "5.0 Å into the GaAs from interface 1, the (001) interface of GaAs under Al₀.₂₅Ga₀.₇₅As (at Ga77, which was bonded to four As)", "note": "In HSE06's charge +1 and 0 a neighbouring As has moved into the vacant site and left its own, which makes another defect. So a level between such a charge and another joins two different defects. A cell of twice the area moves HSE06's energy of charge +1 by +0.18 eV, 0 by +0.20 eV and −1 by +0.15 eV, so the values aren't converged to better than that.", "HSE06": 4.22, "HISS": 4.91, "r²SCAN": 4.19}, {"member": "2.1 Å into the GaAs from interface 1, the (001) interface of GaAs under Al₀.₂₅Ga₀.₇₅As (at Ga93, which was bonded to four As)", "note": "In HSE06's charge +1 and 0 a neighbouring As has moved into the vacant site and left its own, which makes another defect. So a level between such a charge and another joins two different defects. A cell of twice the area moves HSE06's energy of charge +1 by +0.18 eV and 0 by +0.19 eV, so the values aren't converged to better than that.", "HSE06": 4.23, "HISS": 4.93, "r²SCAN": 4.21}, {"member": "0.7 Å into the Al₀.₂₅Ga₀.₇₅As from interface 1, the (001) interface of GaAs under Al₀.₂₅Ga₀.₇₅As (at Ga105, which was bonded to four As)", "note": "In HSE06's charge +1 and 0 a neighbouring As has moved into the vacant site and left its own, which makes another defect. So a level between such a charge and another joins two different defects. A cell of twice the area moves HSE06's energy of charge +1 by +0.18 eV, so the values aren't converged to better than that.", "HSE06": 4.28, "HISS": 4.97, "r²SCAN": 4.26}, {"member": "3.6 Å into the Al₀.₂₅Ga₀.₇₅As from interface 1, the (001) interface of GaAs under Al₀.₂₅Ga₀.₇₅As (at Ga127, which was bonded to four As)", "note": "In HSE06's charge +1 a neighbouring As has moved into the vacant site and left its own, which makes another defect. So a level between such a charge and another joins two different defects. A cell of twice the area moves HSE06's energy of charge +1 by +0.17 eV, so the values aren't converged to better than that.", "HSE06": 4.25, "HISS": 4.67, "r²SCAN": 3.95}, {"member": "6.4 Å into the Al₀.₂₅Ga₀.₇₅As from interface 1, the (001) interface of GaAs under Al₀.₂₅Ga₀.₇₅As (at Ga137, which was bonded to four As)", "note": "In HSE06's charge +1 a neighbouring As has moved into the vacant site and left its own, which makes another defect. So a level between such a charge and another joins two different defects. A cell of twice the area moves HSE06's energy of charge +1 by +0.17 eV, so the values aren't converged to better than that.", "HSE06": 4.26, "HISS": 4.67, "r²SCAN": 4.0}], "agreement": {"margin": 0.05, "all methods": {"on_each_member's_sign": {"agree": 6, "disagree": 0}, "on_each_pair's_order": {"agree": 2, "disagree": 0, "too_close_to_tell": 13}}, "HISS against HSE06": {"on_each_member's_sign": {"agree": 6, "disagree": 0}, "on_each_pair's_order": {"agree": 2, "disagree": 0, "too_close_to_tell": 13}, "mean_difference": 0.6, "mean_absolute_difference_as_percent_of_the_mean_size": 14.1, "mean_absolute_difference_in_changes_between_members_as_percent_of_their_mean_size": null}, "r²SCAN against HSE06": {"on_each_member's_sign": {"agree": 6, "disagree": 0}, "on_each_pair's_order": {"agree": 2, "disagree": 0, "too_close_to_tell": 13}, "mean_difference": -0.11, "mean_absolute_difference_as_percent_of_the_mean_size": 2.6, "mean_absolute_difference_in_changes_between_members_as_percent_of_their_mean_size": null}}}, {"quantity": "the formation energy of charge −1, in eV, with atoms exchanged with their elements and the Fermi level at the valence edge of GaAs"}, {"quantity": "the formation energy of charge −2, in eV, with atoms exchanged with their elements and the Fermi level at the valence edge of GaAs"}, {"quantity": "the formation energy of charge −3, in eV, with atoms exchanged with their elements and the Fermi level at the valence edge of GaAs"}]}